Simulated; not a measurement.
{"formula": "FrLiPbO3", "space_group": "P2_1/m", "property": "refractive index and optical absorption", "method": {"name": "r²SCAN by independent particles, moved to HSE06's gap, without excitons, local fields, phonons or spin–orbit coupling", "program": "dft", "known_error": "In our tests on 54 crystals with direct gaps over 1.2 eV, it missed the refractive index measured below the gap by 3% on average, while Abbe numbers were about a quarter too high, and absorption near the edge was often only half the measured."}, "notes": ["If p, d or f levels of Pb form a band edge, spin–orbit coupling mixes them, which can brighten a weak or forbidden transition, though not one that parity forbids, and can shrink the spread between polarisations.", "The onsets share the error of HSE06's gap. In our tests on 150 semiconductors to which it gave 1 to 4 eV, HSE06 missed the measured gap by 0.3 eV on average, and was up to about 1 eV too narrow in ionic ones.", "The remaining notes are on the crystal's structure and ground state.", "Nearly all the compounds of Fr from which the hull is built are copies of like elements' compounds, so a missing competing phase is likelier than usual.", "The gap in r²SCAN is typically 20 to 30% too narrow, by our tests."], "structure": {"cell": {"a": 7.892, "b": 3.549, "c": 8.249, "beta": 113.99}, "sites": [["Fr", "2e", 0.2311, 0.25, 0.2711], ["Li", "2e", 0.0789, 0.25, 0.5948], ["Pb", "2e", 0.6851, 0.25, 0.1469], ["O", "2e", 0.1443, 0.25, 0.8553], ["O", "2e", 0.5154, 0.25, 0.865], ["O", "2e", 0.8247, 0.25, 0.4239]], "relaxed_in": "r²SCAN", "starting_structure": "a guess, made by putting other elements into another crystal's structure, with its cell estimated from like compounds, by learned potentials and a fit to DFT's volumes"}, "values": {"refractive_index_at_long_wavelengths": 2.0, "electronic_permittivity": 3.99, "refractive_index_at_589_nm": 2.09, "refractive_index_at_589_nm_by_polarisation": {"at 21° from a": 2.01, "along b": 2.12, "at 45° from c": 2.13}, "birefringence_at_long_wavelengths": 0.124, "birefringence_at_589_nm": 0.126, "abbe_number": null, "onset_of_direct_absorption_at_1_per_μm_eV": 2.8, "onset_above_band_gap_eV": 0.25, "onset_of_direct_absorption_at_10_per_μm_eV": 3.49, "direct_absorption_at_589_nm_per_μm": 0, "efficiency_of_an_ideal_solar_cell_0.5_μm_thick_by_direct_absorption_percent": 6.9}, "ground_state": {"method": "r²SCAN", "program": "dft", "energy_above_hull_meV_per_atom": 12, "magnetic_order": "none"}, "notes_on_the_results": {"notes": ["Every transition is moved up by 0.89 eV, which makes the least direct gap 2.68 eV, as in HSE06. The band gap in HSE06 is 2.55 eV, and without phonons nothing is absorbed between the two.", "The transition across r²SCAN's least direct gap, at Γ, is weak: its Kane energy 2|p|²/m is 0.59 eV, as a mean over polarisations. The first transition at that point whose mean Kane energy is 1 eV or more lies 0.50 eV higher.", "Some polarisation reaches 1 per μm at 2.69 eV, and at 3.04 eV all of them do, a spread of 0.35 eV. The first polarisation lies at 32° from a and the last at 38° from c, 72° apart.", "Up to 10 eV, the mean ε₂, smoothed by 0.1 eV, has peaks of 2.4 at 4.3 eV, 2.3 at 5.4 eV and 5.8 at 7.5 eV.", "The mean index rises by 0.0945 from 656 to 486 nm, for an Abbe number of 11.5, which doesn't count, since the crystal absorbs at or near those wavelengths.", "Sunlight (AM1.5G) offers 5.6 mA/cm² above the band gap of 2.55 eV, of which a film 500 nm thick on a mirror, with no reflection at its front, absorbs 3.3 by direct transitions. With only the radiative loss of a perfect absorber with that gap, a film's efficiency would be 6.9%."]}, "run_times": {"this_property": ["HSE06 single point with band energies (12 atoms, 48 k-points, bands at 5 k-points): 20 s on 16 vCPUs (Intel Xeon).", "r²SCAN single point with independent-particle optics, 2 runs (12 atoms, 80 k-points): 41 s (1 k-point for the optics, 19 empty bands) and 7.5 min (43 empty bands, k·p interpolation between the k-points) on 4 vCPUs (Intel Xeon).", "Together these used 38 vCPU-minutes."]}}